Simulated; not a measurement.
{"formula": "MnI2", "space_group": "P-3m1", "property": "dielectric response", "method": {"name": "r²SCAN+U+rVV10 (U = 1.7 eV on Mn) finite displacements for the vibrations and the Born charges, by forces and Berry phases, and HSE06 perturbation theory for the electronic permittivity, at 0 K, in its magnetic order", "program": "dft", "known_error": "In our tests of this method on magnetic insulators in which HSE06 gave a value, most of them with a U, the electronic permittivity was typically 5% from the measured one (12 crystals, whose mean errors reached 10%), and the static one typically 7% (15, many measured at room temperature, whose mean errors reached 21%), but no tested crystal was made of layers or chains."}, "notes": ["The indices and the reflectance, at normal incidence, hold well below the gap and above the vibrations, and the polarisability is by Clausius and Mossotti's relation. A single permittivity is a mean over directions, and the single index and the reflectance follow from the mean electronic permittivity. The principal indices are listed lowest first, and the birefringence is their spread.", "Tensors have x along a and y in the plane of a and b, and a Born tensor is that of the atom at its site's listed position, with a row for each direction of the field.", "The listed frequencies are harmonic, at Γ and transverse, with each degenerate set given once. Stability away from Γ wasn't calculated.", "The values leave out spin–orbit coupling.", "The remaining notes are on the crystal's structure and ground state.", "In our tests on five chlorides and bromides, the gap in r²SCAN with a U was up to 1.5 eV too narrow.", "With spin–orbit coupling a gap in r²SCAN+U+rVV10 is usually too narrow, so it needn't be nearer the real one than the gap without.", "r²SCAN+U+rVV10 can choose the wrong magnetic order, or give one to a crystal that really has none."], "caution": "Some of these results are doubtful; see the notes after them.", "structure": {"cell": {"a": 4.144, "c": 6.843}, "sites": [["Mn", "1a", 0, 0, 0], ["I", "2d", "1/3", "2/3", 0.2438]], "relaxed_in": "r²SCAN+U+rVV10 (U = 1.7 eV on Mn)", "starting_structure": "a calculated one from the Materials Project"}, "values": {"static_permittivity": 8.37, "electronic_permittivity": 4.52, "ionic_permittivity": 3.86, "refractive_index": 2.13, "principal_refractive_indices": [2.0, 2.185, 2.185], "birefringence": 0.185, "reflectance_below_the_gap": 0.13, "electronic_polarisability_Å3_per_formula_unit": 13.1, "static_permittivity_tensor": [[10.2, 0, 0], [0, 10.2, 0], [0, 0, 4.72]], "electronic_permittivity_tensor": [[4.77, 0, 0], [0, 4.77, 0], [0, 0, 4.0]], "born_charges_e": [{"site": "Mn", "mean": 2.31, "tensor": [[2.71, 0, 0], [0, 2.71, 0], [0, 0, 1.52]]}, {"site": "I", "mean": -1.16, "tensor": [[-1.35, 0, 0], [0, -1.35, 0], [0, 0, -0.76]]}], "infrared_active_frequencies_cm-1": [120, 185], "permittivity_that_each_adds": [3.62, 0.24], "other_optical_frequencies_cm-1": [66, 114], "highest_polar_longitudinal_frequency_cm-1": 201}, "ground_state": {"method": "r²SCAN+U+rVV10", "program": "dft", "energy_above_hull_meV_per_atom": 0, "magnetic_order": "antiferromagnetic"}, "notes_on_the_results": {"notes": ["Those differ slightly, which adds to the error of any difference between the runs, and can by itself fail a check.", "Perturbation theory here doesn't take r²SCAN with spin, so the electronic permittivity is HSE06's, on the same structure. The field's k-mesh was a little too coarse. So HSE06's response is corrected by half of the change that PBEsol+U shows from that mesh to a converged one, since HSE06's electronic permittivity changed by about that share in our tests. Uncorrected, the mean electronic permittivity is 4.48.", "Of the 3.86 that the ions add to the mean permittivity, 3.62 comes from the vibration at 120 cm⁻¹ (kinetic energy 82% Mn and 18% I). The polar vibrations' mean frequency, weighted by what each adds and taken over inverse squares, is 122 cm⁻¹.", "The lowest optical vibration's kinetic energy is 100% I, and the highest one's 82% Mn and 18% I.", "The structure's symmetry forbids piezoelectricity.", "For comparison, the crystal was relaxed again and calculated wholly in PBEsol, with a U of 3.9 eV on Mn, without dispersion forces. Its volume there is 1.0% larger. Its gap on the k-mesh is then 2.68 eV. That gives a mean electronic permittivity of 4.84 and a static one of 8.53, with the lowest vibration at 63 cm⁻¹. That relaxation, and any run in PBEsol with phonons or Berry phases, count in this record's times, but not in its values."]}, "run_times": {"this_property": ["r²SCAN+U+rVV10 finite-difference Γ-point phonons with their ground state (6 atoms, 72 k-points, spin-polarised): 43 s on 16 vCPUs (AMD EPYC).", "r²SCAN+U+rVV10 single point with Berry-phase polarisation, 4 runs (6 atoms, 72 k-points, spin-polarised): 10 to 22 s each on 4 vCPUs (Intel Xeon), summing to 75 s.", "HSE06 single point (6 atoms, 36 k-points, spin-polarised): 27 s on 16 vCPUs (Intel Xeon).", "HSE06 DFPT permittivity and Born charges with their ground state (6 atoms, 36 k-points, spin-polarised): 6.6 min on 32 vCPUs (AMD EPYC).", "PBEsol+U single point, 2 runs (6 atoms, spin-polarised): 8 s (72 k-points) and 8 s (225 k-points) on 4 vCPUs.", "PBEsol+U single point with band energies, 4 runs (6 atoms, 225 k-points, spin-polarised): from 8 s (bands at 21 k-points) to 17 s (bands at 60 k-points) on 4 vCPUs, summing to 49 s.", "PBEsol+U DFPT permittivity and Born charges with their ground state (6 atoms, 36 k-points, spin-polarised): 59 s on 4 vCPUs (Intel Xeon).", "PBEsol+U DFPT permittivity and Born charges with their ground state (6 atoms, 98 k-points, further k-points of its own for the field's response, spin-polarised): 31 s on 16 vCPUs (Intel Xeon).", "PBEsol+U relaxation, 2 runs (6 atoms, spin-polarised): 11 s (72 k-points, 7 steps) and 12 s (225 k-points, 4 steps) on 4 vCPUs (AMD EPYC).", "PBEsol+U DFPT Γ-point phonons, permittivity and Born charges with their ground state (6 atoms, 98 k-points, further k-points of its own for the field's response, spin-polarised): 35 s on 16 vCPUs (Intel Xeon).", "Together these used 4.4 vCPU-hours."]}}